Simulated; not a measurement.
{"formula": "K2Er2HfSe6", "space_group": "C2/m", "property": "refractive index and optical absorption", "method": {"name": "r²SCAN+rVV10 by independent particles, moved to HSE06's gap, without excitons, local fields, phonons or spin–orbit coupling", "program": "our DFT code", "known_error": "We have no test with 4f electrons held in the core, and in our tests on 54 other crystals with direct gaps over 1.2 eV, it missed the refractive index measured below the gap by 3% on average."}, "notes": ["The 4f electrons of Er are held in the core, so every transition from or to them is missing, and the real crystal can absorb light below these onsets.", "The onsets share the error of HSE06's gap. In our tests on six semiconductors with 4f electrons in the core, HSE06's gap was narrower than the measured one, mostly an edge of absorption, by 0.35 eV on average and by up to 0.6.", "Coordinates of k are in the reciprocal axes of the conventional cell.", "The remaining notes are on the crystal's structure and ground state.", "Er is calculated as trivalent, with its 4f electrons held in the core, so their moment and levels are left out. Its PAW file is pslibrary's, regenerated with an added f projector that was set by agreement with VASP.", "The gap in r²SCAN+rVV10 is typically 20 to 30% too narrow, by our tests.", "With spin–orbit coupling a gap in r²SCAN+rVV10 is usually too narrow, so it needn't be nearer the real one than the gap without.", "The ground state's values with spin–orbit coupling are our DFT code's without it, plus the changes that VASP finds in r²SCAN, since our DFT code can't add it with our PAW files that hold 4f electrons in the core."], "caution": "Some of these results are doubtful; see the notes after them.", "values": {"refractive_index_at_long_wavelengths": 2.37, "electronic_permittivity": 5.63, "refractive_index_at_589_nm": 2.57, "refractive_index_at_589_nm_by_polarisation": {"perpendicular to the ab plane": 2.36, "along a": 2.66, "along b": 2.68}, "birefringence_at_long_wavelengths": 0.21, "birefringence_at_589_nm": 0.316, "abbe_number": null, "onset_of_direct_absorption_at_1_per_μm_eV": 3.16, "onset_above_band_gap_eV": 0.86, "onset_of_direct_absorption_at_10_per_μm_eV": 3.28, "direct_absorption_at_589_nm_per_μm": 0, "efficiency_of_an_ideal_solar_cell_0.5_μm_thick_by_direct_absorption_percent": 2.3}, "structure": {"cell": {"a": 6.947, "b": 11.959, "c": 8.048, "beta": 107.23}, "sites": [["K", "4g", 0, 0.1705, 0], ["Er", "4h", 0, 0.333, 0.5], ["Hf", "2c", 0, 0, 0.5], ["Se", "4i", 0.25, 0, 0.3001], ["Se", "8j", 0.2297, 0.1587, 0.7015]], "relaxed_in": "r²SCAN+rVV10", "starting_structure": "a calculated one from the Alexandria database"}, "ground_state": {"method": "r²SCAN+rVV10", "program": "our DFT code", "energy_above_hull_meV_per_atom": 8, "magnetic_order_without_4f_moments": "none"}, "notes_on_the_results": {"notes": ["Every transition is moved up by 0.52 eV, which makes the least direct gap 2.90 eV, as in HSE06. The band gap in HSE06 is 2.30 eV, and without phonons nothing is absorbed between the two.", "The transition across r²SCAN+rVV10's least direct gap, at the zone-boundary point k = (0, 1, 0), is forbidden or nearly so: its Kane energy 2|p|²/m is under 0.01 eV. The first transition at that point whose mean Kane energy is 1 eV or more lies 0.39 eV higher.", "Some polarisation reaches 1 per μm at 3.13 eV, and at 3.26 eV all of them do, a spread of 0.12 eV. The first polarisation lies along a and the last perpendicular to the ab plane, 90° apart.", "Up to 10 eV, the mean ε₂, smoothed by 0.1 eV, has peaks of 11 at 3.6 eV, 4.8 at 4.8 eV, 7.8 at 6.6 eV and 7.1 at 8.0 eV.", "The mean index rises by 0.2002 from 656 to 486 nm, for an Abbe number of 7.9, which doesn't count, since with phonons the crystal would absorb some of that light across its indirect gap.", "Sunlight (AM1.5G) offers 8.9 mA/cm² above the band gap of 2.30 eV, of which a film 500 nm thick on a mirror, with no reflection at its front, absorbs 1.3 by direct transitions. With only the radiative loss of a perfect absorber with that gap, a film's efficiency would be 2.3%. With so indirect a gap a real film also absorbs with a phonon's help, as silicon does, and could be far more efficient.", "Spin–orbit coupling, which is left out, narrows the least direct gap by an estimated 0.07 eV, and may move the onsets by as much.", "The remaining notes are on the crystal's structure and ground state.", "The ground state's band edges weren't searched for again with spin–orbit coupling, so its gap with that may be too wide."]}, "run_times": {"this_property": ["Our DFT code, HSE06 single point with band energies (11 atoms, 30 k-points, bands at 4 k-points): 2.8 min on 16 vCPUs (Intel Xeon).", "Our DFT code, r²SCAN+rVV10 single point with independent-particle optics (11 atoms, 63 k-points, 153 bands, k·p interpolation between the k-points): 1.9 min on 4 vCPUs (Intel Xeon).", "Our DFT code, r²SCAN+rVV10 single point with independent-particle optics (11 atoms, 63 k-points, 1 k-point for the optics, 36 empty bands): 52 s on 4 vCPUs (Intel Xeon).", "Together these used 55 vCPU-minutes."]}}